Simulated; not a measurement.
{"formula": "AgIn3P2Te2", "space_group": "P-4m2", "property": "point defect", "of": {"defect": "In vacancy", "site": ["In", "2f", 0.5, 0.5, 0.2755]}, "method": {"name": "HSE06 supercell at one k-point, with the atoms held where r²SCAN+rVV10 left them after a search in PBEsol, and corrected for its size", "program": "VASP 6.6.1, with our DFT code for the band gap and the permittivities, and pydefect 0.10.1 for the correction", "known_error": "This sort of defect wasn't checked systematically, but donors' levels deeper than 0.1 eV were 0.3 eV from measured ones on average, and anion vacancies' 0.5 eV."}, "notes": ["Charges from +1 to −3 were calculated, in a supercell of 48 atoms whose images lie 9.6 Å apart. There, at one mean-value k-point, away from Γ, VASP relaxed 25 defect structures with PBEsol, and then, with r²SCAN+rVV10, the best at each charge that the defect held. A relaxation stops, often at its first step in the second functional, once it is predicted to gain under 4 meV more in the first or 8 meV in the second, and that gain is counted. One that runs out of steps may have up to 50 meV left. The size correction (after Kumagai and Oba) uses a static permittivity of 11.1 to 11.6 by axis, from our DFT code's perturbation theory with r²SCAN. That functional gives this crystal a direct gap of only 0.35 eV, so the permittivity is a rough one, from a coarse k-mesh that avoids the points of high symmetry. Of two sites it is on the one that is lowest at a charge of −3, by 0.03 eV in PBEsol. Its other charges were started only there, and on another site its levels may differ.", "Only the nearest neighbours are listed, so longer bonds may be left out.", "The remaining notes are on the crystal's structure and ground state.", "The ground state's two gaps alone don't show whether spin–orbit coupling has inverted the bands.", "r²SCAN+rVV10 puts Cu's and Ag's filled d levels too high, so such a compound's gap is typically 0.6 to 1.1 eV too narrow, and can close.", "With spin–orbit coupling a gap in r²SCAN+rVV10 is usually too narrow, unless the bands are inverted, so it needn't be nearer the real one than the gap without."], "caution": "Some of these results are doubtful; see the notes after them.", "values": {"host_band_gap_eV": 0.72}, "structure": {"cell": {"a": 4.301, "c": 12.629}, "sites": [["Ag", "1a", 0, 0, 0], ["In", "1d", 0, 0, 0.5], ["In", "2f", 0.5, 0.5, 0.2755], ["P", "2g", 0, 0.5, 0.3877], ["Te", "2g", 0, 0.5, 0.8642]], "relaxed_in": "r²SCAN+rVV10", "starting_structure": "a calculated one, made by putting other elements into a structure from the Materials Project or the Crystallography Open Database and relaxing it with the learned potential PET-OMat"}, "ground_state": {"method": "r²SCAN+rVV10", "program": "our DFT code", "energy_above_hull_meV_per_atom": 25, "magnetic_order": "none"}, "notes_on_the_results": {"notes": ["VASP then ran HSE06 on five of the defect's structures and on the perfect cell, with the atoms held. Those are the states that were stable in r²SCAN or might become so, and the hybrid hasn't tested any other charge. The valence-band top is the perfect cell's highest level, moved by r²SCAN's step from its k-point to the true top, and the gap of 0.7 eV is HSE06's by our DFT code. These values leave out spin–orbit coupling, which narrows the ground state's gap by 0.12 eV.", "As the Fermi level rises through the gap, the defect's charge seems to go from +1 to −1, then −2. (+1/−1) isn't settled: at a charge of 0, not every starting structure settled in the search for a distortion that traps its hole. Whatever that state's energy, the charges +1 and −1 cross 0.11 eV above the valence-band top and 0.62 eV below the conduction-band bottom, so the acceptor level is at least that deep. The charge of +1 may not be stable at all, since the state at a charge of 0 may lie lower. (−1/−2) lies 0.47 eV above the valence-band top and 0.25 eV below the conduction-band bottom.", "Counting from the valence-band top, the study from r²SCAN+rVV10's energies, in the same gap, has (0/−1) not settled; (−1/−2) at 0.59 eV. Not all of that study's levels are settled.", "At a charge of −2, with one unpaired electron and 64% of the atoms' spin on three Te, its 2 nearest P (at first 2.57 Å away) move about 0.2 Å inwards, and its 2 nearest Te (at first 2.78 Å away) move about 0.4 Å inwards. At a charge of −1, its 2 nearest P (at first 2.57 Å away) move about 0.25 Å inwards, and its 2 nearest Te (at first 2.78 Å away) move about 0.4 Å inwards. At a charge of +1, one Te atom nearby moves 1.6 Å towards the site, and then has 1 P at 2.57 Å, 1 Ag at 2.88 Å and 1 In at 2.99 Å.", "At a charge of +1 at least one starting structure didn't settle, or rearranged the whole cell, and is left out. At a charge of −1 or above, the vacancy's holes can bond the anions around it in many ways. So further starting structures brought those anions together, or moved one towards the empty site. The most promising new structures, if any, were also relaxed in r²SCAN+rVV10, and count where it finds them clearly lower. A still lower one isn't ruled out. That near the conduction-band bottom, and at so high a charge, (−1/−2) may not lie in the gap at all, given the error of the correction for the cell's size. Not every starting structure settled in the search for a distortion that traps a hole at a charge of −1, so a lower state at a charge of 0 may have been missed.", "These further numbers aren't settled. By HSE06's own states, at +1, 0, −1, −2 and −3, (0/−1) lies 0.24 eV inside the valence band.", "The closed shell at a charge of −3 didn't come out stable, but may be, since in r²SCAN the size correction and the valence-band top's move to HSE06's come to over two thirds of its level's height.", "The study in r²SCAN has these doubts, which the hybrid hasn't tested. With the Fermi level at the conduction-band bottom, Ag on In's site and a distant vacancy of Ag together cost 1.2 eV less, so there this vacancy may turn into such a pair."]}, "run_times": {"this_property": ["Our DFT code, r²SCAN single point, 2 runs (8 atoms): 6 s (36 k-points) and 9 s (144 k-points) on 4 vCPUs (AMD EPYC 9R45).", "Our DFT code, r²SCAN single point with band energies, 4 runs (8 atoms): from 10 s (100 k-points, bands at 3 k-points) to 29 s (100 k-points, bands at 78 k-points) on 4 vCPUs (Intel Xeon), summing to 65 s.", "Our DFT code, HSE06 single point with band energies (8 atoms, 147 k-points, bands at 4 k-points): 2.3 min on 16 vCPUs (AMD EPYC).", "Our DFT code, HSE06 single point (8 atoms, 147 k-points): 84 s on 16 vCPUs (Intel Xeon).", "Our DFT code, r²SCAN DFPT permittivity and Born charges with their ground state (8 atoms, 36 k-points): 3.2 min on 4 vCPUs (Intel Xeon 6975P-C).", "Our DFT code, r²SCAN DFPT Γ-point phonons with their ground state (8 atoms, 36 k-points): 26 min on 4 vCPUs (Intel Xeon Platinum 8375C).", "pydefect, finite-size charge corrections, 33 runs: 1 to 3 s each on 4 vCPUs, summing to 65 s.", "Its runs, timed or not, include those on the perfect crystal, and the semilocal search for the defect's structures."]}}